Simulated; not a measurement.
{"material": "amorphous SiO₂/largely crystalline HfO₂ with an oxide layer of 75% P and 25% Nd", "family": "dipole layers between amorphous silica and largely crystalline hafnia", "design": {"dopant": "P", "codopant": "Nd", "share": 25}, "added_cations_1e14_per_cm2": {"Nd": 1.81, "P": 5.44}, "method": "Learned potentials made this structure. NEP89 quenched the two films, and PET-MAD relaxed them, and then, with every mass set to 25 u, melted the middle of the stack at 5000 K, held it at 3200 K for 4.5 ps, cooled it to 1400 K in 9 ps and then to 100 K, and relaxed it. r²SCAN in our DFT code at 500 eV (PAW, Γ point, dipole correction) then relaxed it for up to 12 steps, towards 0.12 eV/Å. Atoms tagged 0 stayed where the potentials put them, and those tagged 2 moved as one body. The undoped stacks' and crystalline oxides' values were calculated beforehand in our DFT code, with the same PAW files. A threshold shift is the vacuum step of a blank, which is the same stack with a layer of HfO₂, less this stack's. The learned potential is poor for open 4f shells, so it melted La in place of Nd, and only the DFT relaxation tells the two apart. There Nd is trivalent, with its 4f electrons held in the core, so their levels are left out of the gap. In trials with P alone, no chain of bonds joined the silica to the hafnia in 3 of 16 cells. The shift of such a cell is that of two separate faces with the oxide between them, and not of a bonded gate stack.", "check_against_measurements": "This method missed its check: for six elements, differences between mean shifts were 0.32 V off, where 0.25 was allowed and predicting no change gives 0.44. That supports a large change's direction, and not its size. The other quantities are unchecked. No measured shift was compared for Nd. No measured shift was compared for P.", "limits": "There is no silicon channel, gate metal or fixed charge, and the layer was put at the interface by hand. The potentials have no explicit long-range electrostatics. PET-MAD's energies favour large dipoles more than r²SCAN's do, so it probably exaggerates differences between layers. The slab's free faces can set its gap. The melt's height is fixed by an assumed volume for each oxide, which the added thickness mostly repeats.", "note": "This is one small glass. Its step scatters from glass to glass by 0.6 to 1.2 V, depending on the layer, so only the mean of many is a prediction. A state's shares are as our DFT code divides it among the atoms, and another division would give other shares.", "caution": "Some of these results are doubtful; see the notes after them.", "zero_of_the_shifts": "The blank only adds HfO₂ to HfO₂, which should shift nothing, yet its vacuum step lies 0.26 ± 0.05 V from that of the stack with no layer, for an unknown cause. So the zero of these shifts is unsure by about that much, and those from the blank were mostly more negative than the measured ones.", "threshold_shift_of_all_cells_V": {"mean": -0.706, "standard_error": 0.099, "cells": 126, "mean_from_the_stack_with_no_layer": -0.432}, "r2SCAN": {"vacuum_step_hafnia_less_silica_eV": -0.297, "slab_gap_eV": 4.197, "highest_filled_state_shares": {"O": 0.94, "Si": 0.0, "Hf": 0.04, "P": 0.0, "Nd": 0.01}, "lowest_empty_state_shares": {"O": 0.39, "Si": 0.0, "Hf": 0.6, "P": 0.0, "Nd": 0.0}, "threshold_shift_V": -1.326, "largest_force_left_eV_per_angstrom": 0.079, "dopants": {"Nd": {"effective_coordination_number": 4.75, "oxygen_bond_angstrom": 2.382, "share_of_its_oxygens_on_Si": 0.18, "share_of_its_oxygens_on_Hf": 0.27}, "P": {"effective_coordination_number": 3.88, "oxygen_bond_angstrom": 1.54, "share_of_its_oxygens_on_Si": 0.18, "share_of_its_oxygens_on_Hf": 0.41}}, "Si_O_Si_bridges": 46, "oxygens_on_one_Si": 4, "O_O_bonds": 0}, "structure_from_the_learned_potentials": {"cell_angstrom": [10.5, 10.5, 30.0], "elements": "O Si O Si O O O Si Si Si Si O O O O O O O Si O O O O O O O O Si Si O O O Si Si Si Si O O O O O Si O Si Si O O Si O O O Si Si Si O O Si O O O O O O O O O O Si Si O O Si O O O O Hf O Hf O Hf O O O O O O O Hf O O O O Hf O Hf Hf Hf Hf Hf O O O O O O O O Hf Hf O O O O O O O O Hf Hf O O Hf O Hf O O Hf O Hf O Hf O O Hf O Hf O Hf Hf O Hf O O P O O O P Nd O O O Nd O P O O P O O O O P O O O O P O", "tags": "11100011011101111000110011011101001011001111000111100000000100000100000112211211111112122112122122112222121111211122211212222222211211212212112211111111111111111111111111", "positions_angstrom": [[8.678, 6.933, 11.696], [5.442, 1.746, 13.803], [6.795, 2.499, 10.091], [8.991, 2.382, 6.299], [5.299, 9.043, 7.198], [9.316, 6.219, 5.213], [4.741, 10.148, 11.755], [9.615, 1.74, 11.103], [4.609, 7.704, 7.781], [0.398, 4.598, 10.309], [7.177, 2.983, 11.627], [1.607, 10.046, 9.991], [9.418, 9.768, 7.56], [2.237, 10.23, 12.528], [6.886, 5.567, 9.435], [0.611, 5.906, 11.313], [4.26, 5.13, 9.629], [3.86, 3.095, 8.086], [1.38, 1.75, 6.658], [6.755, 5.609, 5.205], [3.901, 1.583, 13.346], [4.879, 7.584, 9.375], [10.026, 8.776, 5.212], [5.055, 3.831, 5.946], [7.696, 4.502, 11.72], [8.954, 1.129, 9.73], [8.08, 2.36, 7.653], [5.47, 6.168, 9.96], [10.214, 7.275, 11.243], [0.401, 8.47, 12.148], [10.437, 7.407, 7.41], [8.37, 1.996, 12.103], [5.292, 5.45, 5.879], [2.692, 6.386, 6.23], [2.564, 0.726, 9.347], [8.342, 5.941, 8.838], [5.874, 6.397, 11.518], [9.623, 5.231, 9.504], [0.071, 2.704, 6.571], [8.96, 0.892, 5.594], [1.798, 4.299, 9.554], [3.467, 0.665, 12.084], [10.438, 3.122, 10.856], [1.031, 9.863, 11.522], [9.948, 10.167, 6.062], [8.339, 5.241, 7.398], [8.464, 3.611, 5.38], [7.57, 1.551, 8.962], [10.37, 0.47, 11.771], [2.956, 10.158, 16.246], [6.024, 2.809, 12.748], [4.161, 2.634, 6.564], [5.199, 0.071, 7.713], [8.218, 5.172, 5.779], [0.951, 0.298, 6.059], [2.693, 2.35, 5.892], [10.4, 7.28, 5.78], [2.547, 5.174, 7.323], [3.906, 0.121, 8.691], [10.279, 8.179, 9.862], [8.208, 7.57, 8.679], [5.4, 6.366, 7.246], [3.919, 6.022, 5.196], [6.625, 0.3, 8.42], [1.715, 1.569, 8.221], [3.08, 1.49, 10.724], [4.995, 1.237, 6.587], [9.597, 8.398, 8.41], [3.162, 4.442, 8.651], [3.12, 7.67, 7.124], [1.366, 6.71, 5.378], [7.35, 6.037, 12.131], [2.287, 1.521, 17.85], [1.797, 9.775, 24.8], [1.798, 6.277, 24.805], [6.87, 8.853, 12.408], [7.066, 9.34, 18.517], [1.796, 2.774, 24.801], [4.258, 4.333, 20.562], [1.219, 4.307, 15.283], [6.432, 6.455, 19.395], [10.407, 4.413, 19.096], [5.152, 6.404, 21.079], [3.224, 2.502, 19.99], [5.376, 4.851, 19.024], [4.202, 4.527, 22.791], [8.07, 5.919, 20.378], [9.452, 4.532, 22.79], [2.948, 8.025, 24.376], [9.972, 8.275, 15.173], [10.218, 9.754, 21.106], [9.456, 8.024, 22.791], [5.707, 6.294, 15.738], [2.944, 1.025, 24.373], [6.723, 1.027, 22.987], [1.156, 6.144, 19.224], [0.362, 9.775, 23.271], [5.613, 6.276, 23.275], [4.005, 8.322, 20.55], [9.384, 7.969, 20.668], [9.449, 1.031, 22.788], [1.477, 4.527, 22.986], [9.488, 9.779, 24.739], [9.486, 2.779, 24.741], [0.15, 6.302, 21.101], [9.49, 6.276, 24.747], [10.44, 1.546, 18.981], [10.164, 7.601, 18.844], [9.33, 7.537, 16.869], [9.263, 4.362, 20.722], [6.727, 4.528, 22.985], [2.321, 4.753, 20.196], [5.462, 9.877, 21.092], [0.327, 2.748, 21.134], [4.198, 1.026, 22.791], [7.049, 6.276, 24.804], [4.239, 9.778, 24.749], [0.521, 0.127, 16.65], [9.279, 0.984, 17.447], [8.194, 1.027, 24.373], [7.437, 7.412, 17.87], [4.239, 6.274, 24.744], [8.198, 8.026, 24.375], [1.482, 8.026, 22.985], [2.945, 4.524, 24.375], [7.046, 2.778, 24.802], [6.729, 8.025, 22.987], [5.609, 2.778, 23.275], [7.048, 9.775, 24.801], [9.372, 1.165, 20.666], [5.362, 2.733, 21.221], [5.61, 9.775, 23.276], [8.14, 0.432, 19.227], [7.539, 8.442, 20.24], [0.359, 2.777, 23.272], [8.194, 2.769, 20.738], [8.196, 4.527, 24.374], [1.473, 1.026, 22.984], [4.235, 0.965, 20.804], [0.361, 6.278, 23.275], [5.2, 8.236, 18.832], [1.446, 2.977, 19.173], [4.204, 8.032, 22.794], [4.236, 2.776, 24.743], [1.94, 0.715, 16.612], [6.009, 0.082, 16.992], [7.405, 2.169, 17.354], [8.288, 6.022, 15.892], [6.744, 1.279, 16.33], [4.259, 8.101, 16.121], [2.95, 10.008, 20.531], [2.649, 7.382, 19.46], [0.015, 2.533, 13.917], [8.792, 9.591, 14.017], [2.13, 4.467, 17.649], [5.605, 9.47, 12.906], [10.214, 2.666, 16.476], [7.214, 8.167, 15.152], [1.722, 5.296, 16.42], [2.801, 6.191, 15.876], [1.885, 1.852, 15.447], [6.152, 0.277, 13.664], [8.714, 9.498, 17.288], [7.075, 6.628, 15.184], [7.97, 0.798, 15.498], [0.574, 6.182, 16.986], [5.734, 2.066, 15.381], [4.691, 8.719, 13.84], [0.592, 2.796, 15.236], [7.17, 6.071, 13.719]]}, "structure_after_r2SCAN": {"cell_angstrom": [10.5, 10.5, 30.0], "elements": "O Si O Si O O O Si Si Si Si O O O O O O O Si O O O O O O O O Si Si O O O Si Si Si Si O O O O O Si O Si Si O O Si O O O Si Si Si O O Si O O O O O O O O O O Si Si O O Si O O O O Hf O Hf O Hf O O O O O O O Hf O O O O Hf O Hf Hf Hf Hf Hf O O O O O O O O Hf Hf O O O O O O O O Hf Hf O O Hf O Hf O O Hf O Hf O Hf O O Hf O Hf O Hf Hf O Hf O O P O O O P Nd O O O Nd O P O O P O O O O P O O O O P O", "tags": "11100011011101111000110011011101001011001111000111100000000100000100000112211211111112122112122122112222121111211122211212222222211211212212112211111111111111111111111111", "positions_angstrom": [[8.72, 7.073, 11.69], [5.438, 2.068, 13.689], [6.904, 2.614, 10.038], [8.991, 2.382, 6.299], [5.299, 9.043, 7.198], [9.316, 6.219, 5.213], [4.738, 10.422, 11.692], [9.624, 1.769, 11.05], [4.609, 7.704, 7.781], [0.407, 4.632, 10.304], [7.26, 3.149, 11.565], [1.632, 10.109, 10.03], [9.418, 9.768, 7.56], [2.251, 10.447, 12.55], [6.883, 5.56, 9.425], [0.615, 5.942, 11.289], [4.273, 5.136, 9.624], [3.86, 3.095, 8.086], [1.38, 1.75, 6.658], [6.755, 5.609, 5.205], [3.897, 1.868, 13.262], [4.881, 7.585, 9.37], [10.026, 8.776, 5.212], [5.055, 3.831, 5.946], [7.811, 4.649, 11.777], [8.939, 1.078, 9.734], [8.08, 2.36, 7.653], [5.484, 6.18, 9.977], [10.268, 7.346, 11.244], [0.535, 8.508, 12.107], [10.437, 7.407, 7.41], [8.412, 2.105, 12.08], [5.292, 5.45, 5.879], [2.692, 6.386, 6.23], [2.579, 0.766, 9.349], [8.342, 5.941, 8.838], [5.935, 6.468, 11.514], [9.633, 5.249, 9.485], [0.071, 2.704, 6.571], [8.96, 0.892, 5.594], [1.805, 4.327, 9.548], [3.451, 0.898, 12.057], [10.437, 3.119, 10.727], [1.084, 9.94, 11.569], [9.948, 10.167, 6.062], [8.339, 5.241, 7.398], [8.464, 3.611, 5.38], [7.579, 1.552, 8.958], [10.354, 0.514, 11.795], [3.334, 10.936, 16.026], [5.996, 3.028, 12.535], [4.161, 2.634, 6.564], [5.199, 0.071, 7.713], [8.218, 5.172, 5.779], [0.951, 0.298, 6.059], [2.693, 2.35, 5.892], [10.4, 7.28, 5.78], [2.547, 5.174, 7.323], [3.906, 0.121, 8.691], [10.304, 8.217, 9.841], [8.208, 7.57, 8.679], [5.4, 6.366, 7.246], [3.919, 6.022, 5.196], [6.625, 0.3, 8.42], [1.715, 1.569, 8.221], [3.049, 1.641, 10.658], [4.995, 1.237, 6.587], [9.597, 8.398, 8.41], [3.162, 4.442, 8.651], [3.12, 7.67, 7.124], [1.366, 6.71, 5.378], [7.41, 6.187, 12.184], [2.672, 2.331, 17.597], [2.195, 10.612, 24.519], [2.196, 7.115, 24.523], [6.916, 9.244, 12.223], [7.473, 10.13, 18.295], [2.193, 3.612, 24.519], [4.657, 5.148, 20.301], [1.57, 5.085, 15.006], [6.844, 7.235, 19.135], [10.82, 5.267, 18.818], [5.537, 7.238, 20.794], [3.598, 3.337, 19.753], [5.815, 5.62, 18.788], [4.6, 5.365, 22.51], [8.477, 6.729, 20.129], [9.85, 5.37, 22.508], [3.346, 8.863, 24.095], [10.162, 9.035, 14.874], [10.636, 10.598, 20.826], [9.853, 8.862, 22.51], [6.034, 6.894, 15.924], [3.342, 1.863, 24.092], [7.121, 1.865, 22.706], [1.565, 6.99, 18.943], [0.76, 10.613, 22.99], [6.011, 7.114, 22.994], [4.404, 9.138, 20.253], [9.812, 8.814, 20.393], [9.846, 1.869, 22.507], [1.875, 5.365, 22.705], [9.886, 10.617, 24.458], [9.884, 3.617, 24.459], [0.588, 7.157, 20.816], [9.888, 7.114, 24.465], [10.777, 2.44, 18.645], [10.593, 8.46, 18.564], [9.701, 8.311, 16.605], [9.674, 5.19, 20.448], [7.125, 5.366, 22.704], [2.738, 5.613, 19.898], [5.862, 10.698, 20.754], [0.739, 3.573, 20.843], [4.596, 1.864, 22.509], [7.447, 7.114, 24.522], [4.637, 10.615, 24.467], [0.898, 0.908, 16.451], [9.639, 1.779, 17.141], [8.592, 1.865, 24.091], [7.881, 8.206, 17.653], [4.637, 7.112, 24.463], [8.596, 8.864, 24.094], [1.88, 8.864, 22.703], [3.342, 5.362, 24.093], [7.444, 3.616, 24.52], [7.127, 8.863, 22.705], [6.007, 3.616, 22.993], [7.446, 10.613, 24.52], [9.778, 1.999, 20.366], [5.758, 3.544, 20.945], [6.008, 10.613, 22.994], [8.547, 1.241, 18.954], [7.954, 9.234, 20.007], [0.757, 3.615, 22.99], [8.609, 3.6, 20.462], [8.594, 5.365, 24.093], [1.871, 1.864, 22.703], [4.622, 1.79, 20.519], [0.759, 7.115, 22.994], [5.611, 9.014, 18.535], [1.841, 3.808, 18.904], [4.602, 8.87, 22.512], [4.634, 3.614, 24.462], [2.315, 1.493, 16.381], [6.334, 0.727, 16.786], [7.681, 2.865, 16.997], [8.638, 6.705, 15.719], [7.0, 1.914, 16.05], [4.562, 8.748, 16.137], [3.339, 10.806, 20.306], [3.11, 8.223, 19.022], [0.513, 3.376, 13.5], [8.709, 10.168, 13.766], [2.506, 5.23, 17.352], [5.651, 9.771, 12.815], [10.468, 3.402, 16.024], [7.349, 8.69, 14.906], [2.071, 6.062, 16.143], [3.141, 6.977, 15.616], [2.222, 2.622, 15.199], [6.147, 0.587, 13.613], [9.06, 10.302, 16.998], [7.3, 7.165, 15.146], [8.152, 1.463, 15.12], [0.926, 6.951, 16.704], [5.852, 2.594, 15.171], [4.8, 8.987, 13.766], [0.961, 3.568, 14.881], [7.19, 6.391, 13.758]]}, "notes_on_the_results": {"known_limit": "Where our DFT code holds a lanthanide's 4f shell in the core, it uses pslibrary's PAW files with an added f projector. That projector was set by agreement with VASP, so a repeat in VASP isn't wholly independent. "}, "run_times": ["melt and quench of 2 cells with the learned potential PET-MAD, 64 runs (170 atoms): 2,519 to 5,143 s each on 4 vCPUs (AMD EPYC, Intel Xeon).", "r²SCAN relaxation in our DFT code, 127 runs (170 atoms): 147 to 1,183 s each on 16 vCPUs (AMD EPYC, Intel Xeon).", "HSE06 single point in our DFT code, 4 runs (170 atoms): 701 to 963 s each on 16 vCPUs (Intel Xeon).", "r²SCAN relaxation in our DFT code (170 atoms): 905 s on 16 vCPUs (Intel Xeon)."]}